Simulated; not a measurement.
{"property": "capture of carriers at a defect's level", "host": "crystalline InGaZnO₄, with Ga and Zn ordered in rows", "formula": "InGaZnO4", "space_group": "P2/m", "defect": "Sn on a site of In next to a vacancy of In", "symbol": "Sn_In–v_In", "level": "(-1/-2)", "lies_on": "site 1 of In's 2 kinds (6 O at a mean 2.19 Å in the crystal) and site 2 of In's 2 kinds (6 O at a mean 2.19 Å in the crystal)", "series": ["Capture at the levels of Sn_In–v_In in crystalline InGaZnO₄, with Ga and Zn ordered in rows", "Capture at the (-1/-2) level of Sn_In in crystalline InGaZnO₄, with Ga and Zn ordered in rows, alone and with a neighbouring defect", "Capture at the (-1/-2) level of v_In in crystalline InGaZnO₄, with Ga and Zn ordered in rows, alone and with a neighbouring defect"], "method": "Every value is calculated by DFT, and not measured, in our plane-wave PAW DFT code. Each is under its method's name: the screened hybrid HSE06; DD-r²SCAN, which is r²SCAN with a share of 1/ε∞ = 0.247 of unscreened exact exchange; the middle-range hybrid HISS; or plain r²SCAN, whose gap is too narrow. The cell has 168 sites, on r²SCAN's lattice, with one mean-value k-point and smooth cutoffs centred on 510 eV (HSE06 and HISS) and 540 eV (DD-r²SCAN and r²SCAN). Each charge's start came from a search of many sites, shapes and spins in r²SCAN and HSE06, on an earlier build. HSE06 relaxed those starts. To find two states that a downhill path joins, one charge's structure is then given the other charge and relaxed. Each method relaxed both states at those spins, and followed each along the line through the minima, with closed shells kept unpolarised. Lower electronic states were searched for at both minima's structures, and not at the other points. The points take a looser SCF tolerance than the default, which moved a test's energy by under 0.2 meV. Where the carrier leaves its orbital on the defect, the difference of the two curves is extended as a straight line. Levels have Kumagai and Oba's correction (Phys. Rev. B 89, 195205), and count from that method's own band edges. The ions beyond the cell are added, as a second vibration that a point charge displaces, to the relaxation energies, Huang–Rhys factors, light, barriers and cross-sections. Cross-sections follow Alkauskas, Yan and Van de Walle (Phys. Rev. B 90, 075202), on each method's anharmonic curves. All take HSE06's electron–phonon coupling with the bands within 26 meV of the edge, uncorrected for the cell's charge, and a point charge's Sommerfeld factor at HSE06's harmonic mean mass. That analysis is by our own code. There is no spin–orbit coupling, dispersion term, vibrational entropy or narrowing of the gap by vibrations.", "lab_check": {"result": "This kind missed most of the marks that were set before it was compared with measurements. Only its levels passed. The figures are HSE06's, mostly for Si, Ge and GaN, and no gate oxide or silicon nitride was checked.", "levels": "Passed in HSE06 and DD-r²SCAN, and missed in the other two. 55 of 57 were found, and missed by 0.13 eV on average (10% of the gap), and by up to 0.67. DD-r²SCAN's missed by 0.13, HISS's by 0.18 and r²SCAN's by 0.28. Differences within a host missed by 0.14 eV, which is 90% of their mean size, though those over 0.2 eV had the right sign in 93% of pairs. The only three in oxides (Ga₂O₃ and ZnO) were all about 0.4 eV too shallow (34 to 71% of their depth). HSE06's gaps of GaN and AlN are 8% too narrow, and the other hybrids' 5 to 16% too wide. Oxides' gaps may be further off.", "relaxation_energies": "Missed. 20 were too large by 0.17 eV on average (53% of the measured mean), as an offset and not a factor, and the other hybrids' were larger still. In GaN about 0.07 eV of that comes from how the measured ones are defined. Changes within a host were good to 28%, and those over 0.1 eV had the right sign in 96% of pairs. Ten phonon energies were 37% too low, largely as they leave out the ions beyond the cell.", "light": "Missed. All 16 energies were too low, by 0.45 eV on average (17%; DD-r²SCAN's missed by 12% and HISS's by 11%) and by up to 1.3 in ZnO, though changes over 0.2 eV within a host all had the right sign. Ten widths in GaN were within 11% on average, but their order was unreliable.", "cross_sections": "Missed badly. 30 of 44 got a value. The 16 that release under three times their relaxation energy were off by a median factor of 10, and by up to 10⁵. The other 14 were off by a median factor of about 6,000, and by up to 10¹⁰ or more, nearly all too low, as were all 7 at attractive centres.", "barriers": "Missed. The cross-sections' own had a value for only 11, which missed by 0.02 eV on average, or as much as their size. Of the 16 classical barriers on the curves, 8 were under 0.1 eV, and the rest were 0.12 to 2.3 eV. So a high barrier or a small cross-section here doesn't show that the real capture is slow."}, "known_error": "A random sample, of 69 levels of 25 defects, was repeated in HSE06 in a cell about twice as large, at one k-point. In gaps over 2 eV the levels moved by 0.3% of the gap on average, the relaxation energies by 1.5% of their mean and the barriers by 5% of theirs. In narrower gaps those were 1.3%, 7% and 27%, the last mostly in a few cases. Cross-sections typically moved under twofold, but at worst by over 10⁵ (in Ge). By the later, fuller set of those repeats, about one in nine distances between the minima, and one in seven Huang–Rhys factors, moved by 10% or more. Searching 26 crossings in all coordinates changed their barriers by about 20% of their mean, and lowered 5 by over 0.1 eV. In a small cell, VASP's HSE06 repeated 172 sums of the two relaxation energies to 0.3% of their mean in the wider gaps, and to 0.5% in the narrower. In one more it ended in another electronic state, and was 55% higher. A barrier that rests on an extended curve is rough. Searching 61 defects again, with three times the random moves, found a lower state at 7 of their 183 stable charges (4%).", "definitions": "Q is the mass-weighted distance along the straight line from the higher charge's minimum (x = 0) to the lower's (x = 1). A charge's relaxation energy is its energy at the other's structure above its own minimum. Its phonon energy is from the cell's curvature along Q about that minimum, and its Huang–Rhys factor counts the phonons in its relaxation. A barrier on the curves is the least classical energy at which the two states meet, with the carrier at its band's edge. Tunnelling or a crossing off the line can make a real activation energy far lower, and a repulsive centre's field adds to it. Marcus's is (released − λ)²/4λ, for the mean relaxation energy λ, where the two are within twofold. A capture is inverted if it releases more than the final charge's relaxation energy. Light's energies are vertical ones, between the level and that band's edge. They're given where they lie in the gap and both charges keep the carrier on the defect, and don't show that it glows. A width is at half height, for a Gaussian. It takes one vibration along the line for all those in the cell, and so is narrower than they would give wherever soft and stiff ones both take part. A cross-section is for direct capture by many phonons alone, into one final structure, and is the coefficient over √(3kT/m), with the density-of-states mass. It leaves out capture through excited or hydrogen-like states, other vibrations, Auger capture and light, so a real one can be far larger. The carrier is taken to be in its band, though many oxides trap holes by themselves. A host's atom between the sites, with an empty site beside it, has sometimes just swung aside by about 1 Å, with its bonds whole. A small v is a vacancy.", "band_gap_eV": {"HSE06": 3.02, "DD-r²SCAN": 4.08, "HISS": 4.04, "r²SCAN": 1.79}, "level_above_valence_band_eV": {"HSE06": 1.25, "DD-r²SCAN": 1.93, "HISS": 1.84, "r²SCAN": 0.44}, "distance_between_the_minima_u½Å": {"HSE06": 2.96, "DD-r²SCAN": 3.07, "HISS": 3.16, "r²SCAN": 1.49}, "longest_move_of_an_atom_Å": {"HSE06": 0.19, "DD-r²SCAN": 0.19, "HISS": 0.2, "r²SCAN": 0.09}, "part_of_each_relaxation_energy_from_ions_beyond_the_cell_eV": 0.26, "states": [{"charge": -1, "net_spin_μB": 1, "structure_in_HSE06": "One Sn lies on a 6-fold site of In, with 6 O at 1.98 to 2.19 Å. A 6-fold site of In is empty, 3.27 Å from the Sn.", "relaxation_is_a_rough_one_from_an_extended_curve_in": "HSE06 and r²SCAN", "relaxation_energy_eV": {"HSE06": 1.03, "DD-r²SCAN": 1.18, "HISS": 1.27, "r²SCAN": 0.38}, "phonon_energy_meV": {"HSE06": 27, "DD-r²SCAN": 28, "HISS": 28, "r²SCAN": 23}, "Huang_Rhys_factor": {"HSE06": 32.0, "DD-r²SCAN": 37.0, "HISS": 40.0, "r²SCAN": 8.8}}, {"charge": -2, "net_spin_μB": 0, "structure_in_HSE06": "One Sn lies on a 6-fold site of In, with 6 O at 1.98 to 2.19 Å. A 6-fold site of In is empty, 3.28 Å from the Sn.", "relaxation_energy_eV": {"HSE06": 1.22, "DD-r²SCAN": 1.3, "HISS": 1.38, "r²SCAN": 0.55}, "phonon_energy_meV": {"HSE06": 32, "DD-r²SCAN": 33, "HISS": 33, "r²SCAN": 33}, "Huang_Rhys_factor": {"HSE06": 33.0, "DD-r²SCAN": 36.0, "HISS": 38.0, "r²SCAN": 12.0}}], "electron_capture": {"reaction": "Sn_In–v_In(-1) + e⁻ → Sn_In–v_In(-2)", "centre": "repulsive", "energy_released_eV": {"HSE06": 1.77, "DD-r²SCAN": 2.15, "HISS": 2.21, "r²SCAN": 1.35}, "barrier_on_the_curves_eV": {"HSE06": 0.06}, "Marcus's_barrier_eV": {"HSE06": 0.09, "DD-r²SCAN": 0.17, "HISS": 0.15, "r²SCAN": 0.42}, "emitted_light_eV": {"HSE06": 0.55, "DD-r²SCAN": 0.85, "HISS": 0.83, "r²SCAN": 0.8}, "its_width_at_0_K_eV": {"DD-r²SCAN": 0.52, "HISS": 0.53, "r²SCAN": 0.42}, "absorbed_light_that_frees_the_carrier_eV": {"DD-r²SCAN": 3.33, "HISS": 3.48}, "direct_multiphonon_cross_section_at_300_K_cm²": {"HSE06": 3.3e-18, "DD-r²SCAN": 6.9e-19, "HISS": 8.8e-19, "r²SCAN": 3e-19}, "its_range_among_the_hybrids_in_decades": 0.7, "in_HSE06": {"coupling_eV_per_u½Å": 0.031, "coupling_taken_at": "Sn_In–v_In(-1)", "Sommerfeld_factor_at_300_K": 0.041, "coefficient_at_300_K_cm³_per_s": 7.8e-11, "cross_section_cm²": {"150 K": 6.1e-19, "450 K": 7.4e-18}, "its_activation_energy_near_300_K_eV": 0.06}}, "hole_capture": {"reaction": "Sn_In–v_In(-2) + h⁺ → Sn_In–v_In(-1)", "centre": "attractive", "energy_released_eV": {"HSE06": 1.25, "DD-r²SCAN": 1.93, "HISS": 1.84, "r²SCAN": 0.44}, "barrier_rests_on_an_extended_curve_in": "HSE06, DD-r²SCAN, HISS and r²SCAN", "barrier_on_the_curves_eV": {"HSE06": 0.01, "HISS": 0.07, "r²SCAN": 0.0}, "Marcus's_barrier_eV": {"HSE06": 0.0, "DD-r²SCAN": 0.1, "HISS": 0.05, "r²SCAN": 0.0}, "emitted_light_eV": {"DD-r²SCAN": 0.76, "HISS": 0.56}, "its_width_at_0_K_eV": {"DD-r²SCAN": 0.48}, "absorbed_light_that_frees_the_carrier_eV": {"HSE06": 2.47, "DD-r²SCAN": 3.23, "HISS": 3.21, "r²SCAN": 0.99}, "doubts_on_the_cross_section": "A value over 2.1e-14 cm² passes what s-wave scattering allows at 300 K, so it only shows that the capture is very fast.", "direct_multiphonon_cross_section_at_300_K_cm²": {"HSE06": 2.1e-13, "DD-r²SCAN": 6.1e-15, "HISS": 4.3e-14, "r²SCAN": 1.1e-13}, "its_range_among_the_hybrids_in_decades": 1.5, "in_HSE06": {"coupling_eV_per_u½Å": 0.015, "coupling_taken_at": "Sn_In–v_In(-1)", "Sommerfeld_factor_at_300_K": 35.0, "coefficient_at_300_K_cm³_per_s": 1.7e-06, "cross_section_cm²": {"150 K": 4e-13, "450 K": 1.4e-13}, "its_activation_energy_near_300_K_eV": -0.03}}, "agreement_between_methods": {"the_level_lies": {"in the gap's lower half": "HSE06, DD-r²SCAN, HISS and r²SCAN"}, "the_lower_barrier_on_the_curves_is": {"neither, within 0.05 eV or both too high": "HSE06, DD-r²SCAN and HISS", "the hole's": "r²SCAN"}, "the_electron's_capture_is": {"inverted": "HSE06, DD-r²SCAN, HISS and r²SCAN"}, "the_hole's_capture_is": {"inverted": "HSE06, DD-r²SCAN, HISS and r²SCAN"}, "range_of_λ_among_the_hybrids_as_percent_of_its_mean": 16}, "atoms_in_HSE06": {"orbital_that_takes_the_carrier": "By Löwdin's projections at x = 0.5 and one k-point, which can make like atoms differ, it has 80% on O7 (mostly p), and 2% on the half of the atoms that is furthest from the defect.", "bonds_and_near_distances_that_change_most_Å_from_-1_to_-2": ["Zn1–O14 2.203 → 2.397", "In2–O7 2.230 → 2.056", "In1–O7 2.226 → 2.053", "Zn1–O7 2.021 → 1.886", "O9–O8 3.626 → 3.720", "O13–Ga1 2.159 → 2.087", "O10–O7 3.660 → 3.732", "O11–Zn2 2.346 → 2.416", "O10–O8 4.848 → 4.917"], "shortest_distances_between_a_vacancy's_neighbours_Å": ["O–O 3.01 → 3.01 (2.86 in the perfect crystal)", "O–O 3.11 → 3.14 (2.86 in the perfect crystal)", "O–O 3.12 → 3.16 (2.86 in the perfect crystal)", "O–O 3.16 → 3.16 (2.86 in the perfect crystal)", "O–O 3.24 → 3.28 (2.95 in the perfect crystal)", "O–O 3.27 → 3.32 (2.95 in the perfect crystal)"], "columns": "atom | place at x = 0, in Å from the defect's middle | move to x = 1, in Å | moments at x = 0 and 1, in μB | Bader charges likewise", "nearest_atoms": ["Sn1 | -1.64 -0.01 0.00 | -0.01 0.00 0.00 | 0.00 0.00 | 2.56 2.56", "O1 | -0.29 -0.99 -1.06 | -0.01 0.00 0.00 | 0.00 0.00 | -1.29 -1.30", "O2 | -0.32 1.01 1.18 | -0.01 0.00 0.01 | 0.00 0.00 | -1.32 -1.32", "O3 | -1.75 -1.83 1.02 | 0.00 0.00 0.00 | 0.00 0.00 | -1.32 -1.32", "O4 | -1.67 1.81 -1.02 | 0.00 0.00 0.00 | 0.00 0.00 | -1.32 -1.32", "O5 | -3.29 0.87 0.96 | 0.00 0.00 0.00 | 0.00 0.00 | -1.31 -1.32", "O6 | -3.29 -0.91 -1.12 | -0.01 0.00 0.00 | 0.00 0.00 | -1.34 -1.34", "O7 | 3.45 1.04 1.14 | 0.06 0.04 -0.04 | 0.88 0.00 | -0.74 -1.29", "O8 | 1.67 2.11 -1.17 | -0.01 0.05 -0.03 | 0.01 0.00 | -1.31 -1.32", "O9 | 3.49 -1.02 -1.21 | 0.04 -0.03 -0.03 | 0.01 0.00 | -1.31 -1.32", "O10 | 1.61 -2.12 1.19 | -0.01 -0.01 0.00 | 0.00 0.00 | -1.32 -1.32", "In1 | 3.27 2.89 -0.09 | 0.01 -0.09 0.09 | 0.01 0.00 | 1.98 1.97", "In2 | 4.96 -0.03 -0.10 | -0.08 0.05 0.09 | 0.01 0.00 | 1.98 1.97", "Zn1 | 3.25 0.94 3.15 | 0.04 0.02 -0.18 | 0.02 0.00 | 1.36 1.35", "O11 | -3.41 -2.89 3.23 | 0.00 0.00 -0.02 | 0.00 0.00 | -1.34 -1.35", "O12 | 3.35 2.90 3.40 | 0.00 0.03 0.04 | 0.01 0.00 | -1.33 -1.34", "O13 | 5.00 0.06 3.40 | 0.03 -0.01 0.04 | 0.01 0.00 | -1.33 -1.34", "O14 | 3.37 1.01 5.34 | 0.01 0.01 0.02 | 0.00 0.00 | -1.34 -1.35", "Zn2 | -3.33 -2.85 5.58 | 0.01 -0.03 0.05 | 0.00 0.00 | 1.35 1.35", "Ga1 | 5.00 0.04 5.56 | 0.00 0.00 -0.03 | 0.00 0.00 | 1.99 1.99"]}, "curves_in_HSE06": {"columns": "x | Q in u½Å | the cell's energy in eV above its own minimum, of Sn_In–v_In(-1) | of Sn_In–v_In(-2). Brackets mark a point that the curve leaves out, as one charge's electrons are changing their state there or before it, and a dash one that wasn't obtained.", "points": ["-1.90 | -5.63 | 2.606 | (6.323)", "-1.39 | -4.10 | 1.396 | 4.592", "-0.90 | -2.65 | 0.592 | 3.083", "-0.42 | -1.26 | 0.136 | 1.846", "0.00 | 0.00 | 0.000 | 0.960", "0.25 | 0.74 | 0.049 | 0.558", "0.50 | 1.48 | 0.195 | 0.257", "0.75 | 2.22 | 0.431 | 0.066", "1.00 | 2.96 | (0.708) | 0.000", "1.37 | 4.05 | (1.008) | 0.156", "1.71 | 5.07 | – | 0.620", "2.05 | 6.07 | – | 1.422", "2.38 | 7.06 | – | 2.626"]}, "host_crystal": {"primitive_cell_Å": ["6.6346 0.0248 0.0275", "-1.6479 2.8543 0.0000", "1.6985 0.9806 8.6074"], "supercell_matrix": [[-2, -3, 1], [0, 3, -1], [-1, -3, -1]], "nearest_image_Å": 13.2, "means_over_directions_in_r²SCAN": {"optical_permittivity": 4.05, "static_permittivity": 11.9, "mean_longitudinal_optical_phonon_meV": 70}, "masses_of_one_band_and_valley_in_HSE06": {"electron": {"density_of_states": 0.25, "harmonic_mean": 0.25}, "hole": {"density_of_states": 2.1, "harmonic_mean": 1.7}}}, "run_times": ["HSE06 relaxation and search for lower electronic states in our DFT code, 3 runs (167 atoms): 26 to 34 s each on one H100.", "HSE06 in our DFT code: both charges' relaxations, the points of both curves, and the searches for lower electronic states (167 atoms): 238 s on one H100.", "HSE06 relaxation of the perfect supercell, and band edges in the primitive cell, in our DFT code (168 atoms): 20 s on one H200.", "HSE06 electron–phonon couplings with the band edges in our DFT code (167 atoms): 170 s on one H100.", "DD-r²SCAN in our DFT code: both charges' relaxations, the points of both curves, and the searches for lower electronic states (167 atoms): 340 s on one H100.", "DD-r²SCAN relaxation of the perfect supercell, and band edges in the primitive cell, in our DFT code (168 atoms): 27 s on one H200.", "HISS in our DFT code: both charges' relaxations, the points of both curves, and the searches for lower electronic states (167 atoms): 378 s on one H100.", "HISS relaxation of the perfect supercell, and band edges in the primitive cell, in our DFT code (168 atoms): 41 s on one H200.", "r²SCAN in our DFT code: both charges' relaxations, the points of both curves, and the searches for lower electronic states (167 atoms): 1,180 s on 32 vCPUs (AMD EPYC 9755).", "r²SCAN relaxation of the perfect supercell, and band edges in the primitive cell, in our DFT code (168 atoms): 18 s on 32 vCPUs (AMD EPYC)."]}